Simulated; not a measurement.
{"formula": "MnRhCuGa", "space_group": "F-43m", "property": "plasma frequency and Fermi velocity", "method": {"name": "r²SCAN", "program": "The DFT code and BoltzTraP2 26.3.1", "known_error": "In our tests on 28 metals, its plasma frequencies missed the measured ones by 13% in the median and were mostly too high, most of all in the magnets Fe and FeSn, at 1.7 and 2.6 times the measured."}, "notes": ["BoltzTraP2 interpolated the bands from 213 irreducible k-points. The sums over the Fermi surface are at 300 K, without spin–orbit coupling, averaged over magnetic domains. The plasma frequency is Drude's, unscreened. All electrons are taken to have one mean free path λ, which isn't calculated. Correlations that make electrons heavier are left out.", "These are the figures of the magnetic order that is given, and can change much with that order.", "The remaining notes are on the crystal's structure and ground state.", "r²SCAN can give a metal moments that are too large, or that the real one lacks, and can choose the wrong order."], "caution": "The crystal's structure or ground state is in some doubt; see the notes after the results.", "structure": {"cell": {"a": 5.99}, "sites": [["Mn", "4a", 0, 0, 0], ["Rh", "4c", 0.25, 0.25, 0.25], ["Cu", "4d", 0.75, 0.75, 0.75], ["Ga", "4b", 0.5, 0.5, 0.5]], "relaxed_in": "r²SCAN", "starting_structure": "a calculated one from the Open Quantum Materials Database"}, "values": {"plasma_frequency_eV": 4.43, "rms_fermi_velocity_1e5_m_per_s": 5.12, "resistivity_times_mean_free_path_1e-16_ohm_m2": 13.4}, "ground_state": {"method": "r²SCAN", "program": "dft", "energy_above_hull_meV_per_atom": 70, "magnetic_order": "antiferromagnetic"}, "notes_on_the_results": {"notes": ["On their own k-mesh, these sums have 0.38 states per eV and atom at the Fermi level.", "The remaining notes are on the crystal's structure and ground state.", "In its magnetic order, a distortion strains the crystal by up to 0.2% and shifts atoms by up to 0.03 Å, which is averaged out in the structure that is given."]}, "run_times": {"this_property": ["r²SCAN single point with band energies, 3 runs (8 atoms, 864 k-points, spin-polarised): from 15 s (bands at 98 k-points) to 45 s (bands at 320 k-points) on 16 vCPUs (AMD EPYC), summing to 85 s.", "BoltzTraP2, band interpolation and Boltzmann transport, 2 runs (8 atoms, 8 bands): 7 s (98 irreducible k-points) and 7 s (213 irreducible k-points) on 4 vCPUs (AMD EPYC).", "Together these used 24 vCPU-minutes."]}}